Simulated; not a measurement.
{"series": "Responses to fields and strains: HfO2 with 2n Dy on cation sites and n anion vacancies, in a cell of 32 formula units, stress-free", "what_changes": "the number n", "about": "These values are gathered from the members' own records, and the series may have further members that aren't given here. A pair of members is compared in the methods that have both. The methods disagree on it if two put it in opposite orders, each by more than any stated margin, and it's otherwise too close to tell if one is within that margin. Signs are counted likewise. A percentage is null where the mean size is within the margin. Agreement between methods doesn't show that they're right.", "quantities": [{"quantity": "the polar phase's mean static permittivity", "methods_and_checks": ["DFT, for one domain at 0 K, from structures that the learned potential PET-MAD proposed. Each functional has its own relaxations. Against measurements, the static permittivity of stress-free cells in r²SCAN+rVV10 had errors of −31 to +145% (8 values) in HfO2 and its alloys and −11 to +27% (6 values) in ZrO2 and its alloys."], "members": [{"member": "n = 0 (Hf32O64)", "r²SCAN+rVV10": 20.9, "r²SCAN": 21.6, "PBEsol": 22.3, "LDA": 21.1, "HSE06": 20.8}, {"member": "n = 1 (Hf30Dy2O63)", "r²SCAN+rVV10": 21.1, "r²SCAN": 21.8, "PBEsol": 22.4, "LDA": 21.2, "HSE06": 21.0}, {"member": "n = 2 (Hf28Dy4O62)", "r²SCAN+rVV10": 22.0, "r²SCAN": 22.3, "PBEsol": 23.6, "LDA": 22.6, "HSE06": 21.7}, {"member": "n = 3 (Hf26Dy6O61)", "note": "In every method the polar cell lies 39 to 41% of the way from the pure phase to the tetragonal phase, so its piezoelectric constants can be far from an undistorted one's.", "r²SCAN+rVV10": 24.3, "r²SCAN": 24.8, "PBEsol": 26.9, "HSE06": 24.1}], "agreement": {"margin": 0.2, "all methods": {"on_each_member's_sign": {"agree": 4, "disagree": 0}, "on_each_pair's_order": {"agree": 5, "disagree": 0, "too_close_to_tell": 1}}, "r²SCAN against r²SCAN+rVV10": {"on_each_member's_sign": {"agree": 4, "disagree": 0}, "on_each_pair's_order": {"agree": 5, "disagree": 0, "too_close_to_tell": 1}, "mean_difference": 0.55, "mean_absolute_difference_as_percent_of_the_mean_size": 2.5, "mean_absolute_difference_in_changes_between_members_as_percent_of_their_mean_size": 12.6}, "PBEsol against r²SCAN+rVV10": {"on_each_member's_sign": {"agree": 4, "disagree": 0}, "on_each_pair's_order": {"agree": 5, "disagree": 0, "too_close_to_tell": 1}, "mean_difference": 1.72, "mean_absolute_difference_as_percent_of_the_mean_size": 7.8, "mean_absolute_difference_in_changes_between_members_as_percent_of_their_mean_size": 36.9}, "HSE06 against r²SCAN+rVV10": {"on_each_member's_sign": {"agree": 4, "disagree": 0}, "on_each_pair's_order": {"agree": 5, "disagree": 0, "too_close_to_tell": 1}, "mean_difference": -0.175, "mean_absolute_difference_in_changes_between_members_as_percent_of_their_mean_size": 6.3}, "LDA against r²SCAN+rVV10": {"on_each_member's_sign": {"agree": 3, "disagree": 0}, "on_each_pair's_order": {"agree": 2, "disagree": 0, "too_close_to_tell": 1}, "mean_difference": 0.3, "mean_absolute_difference_as_percent_of_the_mean_size": 1.4, "mean_absolute_difference_in_changes_between_members_as_percent_of_their_mean_size": 45.5}}}, {"quantity": "the polar phase's e33, in C/m²", "methods_and_checks": ["DFT, for one domain at 0 K, from structures that the learned potential PET-MAD proposed. Each functional has its own relaxations. Signs are for an axis along the polarisation, as counted from the fluorite structure. This quantity wasn't checked against measurements in HfO2 or ZrO2."], "members": [{"member": "n = 0 (Hf32O64)", "r²SCAN+rVV10": -1.4, "r²SCAN": -1.27, "PBEsol": -1.34, "LDA": -1.47, "HSE06": -1.3}, {"member": "n = 1 (Hf30Dy2O63)", "r²SCAN+rVV10": -1.37, "r²SCAN": -1.24, "PBEsol": -1.29, "LDA": -1.42, "HSE06": -1.23}, {"member": "n = 2 (Hf28Dy4O62)", "r²SCAN": -0.71, "PBEsol": -0.65, "LDA": -0.82, "HSE06": -0.65}, {"member": "n = 3 (Hf26Dy6O61)", "note": "In every method the polar cell lies 39 to 41% of the way from the pure phase to the tetragonal phase, so its piezoelectric constants can be far from an undistorted one's.", "r²SCAN": -0.22, "PBEsol": -0.1, "HSE06": -0.19}]}, {"quantity": "the polar phase's d33 with its plane clamped, in pm/V", "methods_and_checks": ["DFT, for one domain at 0 K, from structures that the learned potential PET-MAD proposed. Each functional has its own relaxations. Signs are for an axis along the polarisation, as counted from the fluorite structure. This quantity wasn't checked against measurements in HfO2 or ZrO2."], "members": [{"member": "n = 0 (Hf32O64)", "r²SCAN+rVV10": -3.42, "r²SCAN": -3.1, "PBEsol": -3.42, "LDA": -3.64, "HSE06": -3.11}, {"member": "n = 1 (Hf30Dy2O63)", "r²SCAN+rVV10": -3.54, "r²SCAN": -3.17, "PBEsol": -3.45, "LDA": -3.68, "HSE06": -3.1}, {"member": "n = 2 (Hf28Dy4O62)", "r²SCAN": -1.7, "PBEsol": -1.41, "LDA": -1.92, "HSE06": -1.48}, {"member": "n = 3 (Hf26Dy6O61)", "note": "In every method the polar cell lies 39 to 41% of the way from the pure phase to the tetragonal phase, so its piezoelectric constants can be far from an undistorted one's.", "r²SCAN": -0.57, "PBEsol": -0.28, "HSE06": -0.48}]}, {"quantity": "the tetragonal phase's mean static permittivity", "methods_and_checks": ["DFT, for one domain at 0 K, from structures that the learned potential PET-MAD proposed. Each functional has its own relaxations. Against measurements, the static permittivity of stress-free cells in r²SCAN+rVV10 had errors of −31 to +145% (8 values) in HfO2 and its alloys and −11 to +27% (6 values) in ZrO2 and its alloys."], "members": [{"member": "n = 0 (Hf32O64)", "r²SCAN+rVV10": 79.6, "r²SCAN": 122.1, "PBEsol": 85.4, "LDA": 56.2, "HSE06": 81.3}, {"member": "n = 1 (Hf30Dy2O63)", "note": "In r²SCAN and HSE06 the tetragonal cell has distorted with the cell's own period, and only 42 to 57% of the Hf and Zr that could have eight bonds keep them. That can halve its permittivity. The other methods are in a less distorted form. The tetragonal phase's ions don't respond linearly to fields of ±1 MV/cm in r²SCAN+rVV10, so its linear values may hold only for much smaller ones. The tetragonal phase's atoms moved further after its cell was relaxed, which leaves a stress of 1.6 GPa in r²SCAN.", "r²SCAN+rVV10": 60.0, "r²SCAN": 42.6, "PBEsol": 60.8, "LDA": 42.2, "HSE06": 38.3}, {"member": "n = 2 (Hf28Dy4O62)", "note": "In every method the tetragonal cell has distorted with the cell's own period, and only 43 to 71% of the Hf and Zr that could have eight bonds keep them. That can halve its permittivity. In r²SCAN+rVV10 the tetragonal cell would deform if it were wholly free, so its permittivity is only that of a held cell. The other methods weren't tested for that.", "PBEsol": 30.8, "LDA": 31.9, "HSE06": 37.1}, {"member": "n = 3 (Hf26Dy6O61)", "note": "In r²SCAN+rVV10 it's nearer to the cubic phase than to the tetragonal one. In every method the tetragonal cell has distorted with the cell's own period, and only 43 to 49% of the Hf and Zr that could have eight bonds keep them. That can halve its permittivity.", "r²SCAN+rVV10": 28.7, "r²SCAN": 29.4, "PBEsol": 30.6, "LDA": 30.5, "HSE06": 27.9}]}, {"quantity": "the monoclinic phase's mean static permittivity", "methods_and_checks": ["DFT, for one domain at 0 K, from structures that the learned potential PET-MAD proposed. Each functional has its own relaxations. Against measurements, the static permittivity of stress-free cells in r²SCAN+rVV10 had errors of −31 to +145% (8 values) in HfO2 and its alloys and −11 to +27% (6 values) in ZrO2 and its alloys."], "members": [{"member": "n = 0 (Hf32O64)", "r²SCAN+rVV10": 17.3, "r²SCAN": 17.6, "PBEsol": 18.2, "LDA": 17.5, "HSE06": 17.0}, {"member": "n = 1 (Hf30Dy2O63)", "r²SCAN+rVV10": 17.0, "r²SCAN": 17.4, "PBEsol": 18.0, "LDA": 17.1, "HSE06": 16.8}, {"member": "n = 2 (Hf28Dy4O62)", "r²SCAN+rVV10": 17.2, "r²SCAN": 17.6, "PBEsol": 18.1, "LDA": 17.2, "HSE06": 16.9}, {"member": "n = 3 (Hf26Dy6O61)", "r²SCAN+rVV10": 16.7, "r²SCAN": 17.2, "PBEsol": 17.6, "LDA": 16.8, "HSE06": 16.6}], "agreement": {"margin": 0.2, "all methods": {"on_each_member's_sign": {"agree": 4, "disagree": 0}, "on_each_pair's_order": {"agree": 2, "disagree": 0, "too_close_to_tell": 4}}, "r²SCAN against r²SCAN+rVV10": {"on_each_member's_sign": {"agree": 4, "disagree": 0}, "on_each_pair's_order": {"agree": 2, "disagree": 0, "too_close_to_tell": 4}, "mean_difference": 0.4, "mean_absolute_difference_as_percent_of_the_mean_size": 2.3, "mean_absolute_difference_in_changes_between_members_as_percent_of_their_mean_size": 30.0}, "PBEsol against r²SCAN+rVV10": {"on_each_member's_sign": {"agree": 4, "disagree": 0}, "on_each_pair's_order": {"agree": 3, "disagree": 0, "too_close_to_tell": 3}, "mean_difference": 0.925, "mean_absolute_difference_as_percent_of_the_mean_size": 5.4, "mean_absolute_difference_in_changes_between_members_as_percent_of_their_mean_size": 15.0}, "LDA against r²SCAN+rVV10": {"on_each_member's_sign": {"agree": 4, "disagree": 0}, "on_each_pair's_order": {"agree": 4, "disagree": 0, "too_close_to_tell": 2}, "mean_difference": 0.1, "mean_absolute_difference_as_percent_of_the_mean_size": 0.6, "mean_absolute_difference_in_changes_between_members_as_percent_of_their_mean_size": 30.0}, "HSE06 against r²SCAN+rVV10": {"on_each_member's_sign": {"agree": 4, "disagree": 0}, "on_each_pair's_order": {"agree": 2, "disagree": 0, "too_close_to_tell": 4}, "mean_difference": -0.225, "mean_absolute_difference_as_percent_of_the_mean_size": 1.3, "mean_absolute_difference_in_changes_between_members_as_percent_of_their_mean_size": 35.0}}}]}